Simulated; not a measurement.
{"material": "AlN with B on 25% of the cation sites, with the dopants in quasi-random arrangement 4, stress-free", "wanted": "its permittivity, stiffness and piezoelectric constants", "series": ["AlN with 12 B on cation sites, in a cell of 48 formula units, stress-free: the dopants' arrangement changes", "AlN with 12 X on cation sites, in a cell of 48 formula units, with the dopants in quasi-random arrangement 4, stress-free: the element X changes", "AlN with n B on cation sites, in a cell of 48 formula units, with the dopants in quasi-random arrangement 4, stress-free: the number n changes"], "method": "Plane-wave PAW DFT in our DFT code, at 0 K, in a neutral periodic cell of 48 formula units, Al36B12N48, with a smooth cutoff centred at 570 eV (510 in HSE06). Structures were searched with the learned potential PET-MAD, and relaxed on the forces of r²SCAN+rVV10. The cations are in one fixed quasi-random arrangement. The cell's a and c are relaxed, and it keeps its hexagonal shape. Values in r²SCAN, PBEsol, LDA and HSE06 are each relaxed again in that functional, on its own lattice. Gaps are between the last filled and the first empty level on four k-points that include Γ, after a search for lower electronic states. Optical permittivities and Born charges are by perturbation theory, on k-points that our DFT code refines. The ions' harmonic response, the stiffness and the Berry phases are by finite differences on the k-point (¼, ¼, ¼), and in HSE06 on those four points.", "definitions": "Permittivities are relative and at fixed strain, stiffnesses are at fixed field, and piezoelectric constants are the proper ones. All are those of one domain, with no part from moving walls, hopping defects or a change of phase. Axis 3 is c, from a cation to the anion that it bonds along c, and the tensors are averaged about it. d33f = e33/C33 and e31f = e31 − e33·C13/C33 are a clamped film's, kt² = e33²/(e33² + ε₀·ε33·C33), and the sound speed is the longitudinal one at open circuit. The effective polar frequency is that at which one vibration with all the Born charges' strength would give the ions' part of the permittivity. The shifts are means along axis 3, for a field or a strain along it, and linearity is tested only there. Coordinations are Hoppe's effective ones.", "known_errors": ["Mean errors of r²SCAN+rVV10 against measurements at room temperature, with marks that were set beforehand: undoped wurtzites' stiffness, 5% on 15 values (mark 10%); undoped wurtzites' piezoelectric constants, 17% on 6 values (mark 20%); undoped wurtzites' static permittivity, 8% on 5 values (mark 15%); AlScN's stiffness, 5% on 14 values (mark 10%) and 8% on 6 changes with doping (mark 50%); AlScN's piezoelectric constants e, 10% on 11 values (mark 20%) and 22% on 2 changes with doping (mark 50%); AlScN's piezoelectric constants d, 13% on 7 values (mark 30%); d33 in wurtzite alloys other than AlScN, 57% on 4 values (mark 30%), which misses; their gain in d33, 37% on 6 changes with doping (mark 50%); AlN alloys' coupling, 36% on 7 values (mark 30%) and 65% on 2 changes with doping (mark 50%), which misses; AlN alloys' sound speed, 6% on 5 values (mark 7%) and 20% on 3 changes with doping (mark 50%); AlN alloys' static permittivity, 19% on 8 values (mark 20%); wurtzites' optical permittivity, 12% on 11 values (mark 10%) and 37% on 5 changes with doping (mark 50%), which misses.", "For AlN and its alloys alone, the sizes were off by these amounts: static permittivity −35 to +15% (9 values); constants e −13 to +24% (14 values); constants d −22 to +28% (9 values); coupling −4 to +94% (7 values); stiffness −16 to +14% (19 values); optical permittivity −6 to −3% (3 values).", "Most alloys' measured values are films' or resonators', and laboratories differ by up to about half, so that error may not all be the method's. Strained films, GaN's piezoelectric constants and hosts other than AlN, GaN and ZnO weren't checked against measurements.", "Against denser k-meshes, in three alloys, the semilocal permittivities, stiffnesses and e33 moved by 0.2% at most, and the shears' e by under 2%.", "In 8 polar cells VASP, along our DFT code's patterns of shifts, differed on average by 12.6% in the ions' part of ε33, 1.2% in e33 and 0.3% in C33.", "In 12 nitride alloys, the standard deviation between two or three quasi-random arrangements was 0 to 8% in e33, 1 to 12% in d33f and 0 to 5% in ε33."], "phases": {"wurtzite": {"static_permittivity_33": {"r²SCAN+rVV10": 10.54, "r²SCAN": 10.61, "PBEsol": 10.95, "LDA": 10.58, "HSE06": 10.3}, "static_permittivity_11": {"r²SCAN+rVV10": 8.9, "r²SCAN": 8.9, "PBEsol": 9.29, "LDA": 9.14, "HSE06": 8.62}, "optical_permittivity_33": {"r²SCAN+rVV10": 4.56, "r²SCAN": 4.55, "PBEsol": 4.94, "LDA": 4.84, "HSE06": 4.48}, "optical_permittivity_11": {"r²SCAN+rVV10": 4.4, "r²SCAN": 4.38, "PBEsol": 4.75, "LDA": 4.66, "HSE06": 4.32}, "e33_C_per_m2": {"r²SCAN+rVV10": 1.35, "r²SCAN": 1.27, "PBEsol": 1.59, "LDA": 1.67, "HSE06": 1.49}, "e31_C_per_m2": {"r²SCAN+rVV10": -0.44, "r²SCAN": -0.41, "PBEsol": -0.54, "LDA": -0.56, "HSE06": -0.49}, "e15_C_per_m2": {"r²SCAN+rVV10": -0.12, "r²SCAN": -0.1, "PBEsol": -0.2, "LDA": -0.21, "HSE06": -0.16}, "d33_pm_per_V": {"r²SCAN+rVV10": 4.5, "r²SCAN": 4.3, "PBEsol": 5.8, "LDA": 5.8, "HSE06": 5.0}, "d31_pm_per_V": {"r²SCAN+rVV10": -1.7, "r²SCAN": -1.6, "PBEsol": -2.3, "LDA": -2.3, "HSE06": -1.9}, "d15_pm_per_V": {"r²SCAN+rVV10": -0.8, "r²SCAN": -0.7, "PBEsol": -1.5, "LDA": -1.6, "HSE06": -1.2}, "d33f_pm_per_V": {"r²SCAN+rVV10": 3.41, "r²SCAN": 3.24, "PBEsol": 4.26, "LDA": 4.24, "HSE06": 3.76}, "e31f_C_per_m2": {"r²SCAN+rVV10": -0.87, "r²SCAN": -0.81, "PBEsol": -1.08, "LDA": -1.13, "HSE06": -0.98}, "thickness_coupling_kt2_percent": {"r²SCAN+rVV10": 4.7, "r²SCAN": 4.2, "PBEsol": 6.5, "LDA": 7.0, "HSE06": 5.8}, "C33_GPa": {"r²SCAN+rVV10": 395, "r²SCAN": 392, "PBEsol": 374, "LDA": 393, "HSE06": 398}, "C11_GPa": {"r²SCAN+rVV10": 444, "r²SCAN": 442, "PBEsol": 416, "LDA": 433, "HSE06": 448}, "C12_GPa": {"r²SCAN+rVV10": 147, "r²SCAN": 145, "PBEsol": 144, "LDA": 150, "HSE06": 150}, "C13_GPa": {"r²SCAN+rVV10": 127, "r²SCAN": 125, "PBEsol": 127, "LDA": 133, "HSE06": 130}, "C44_GPa": {"r²SCAN+rVV10": 140, "r²SCAN": 140, "PBEsol": 129, "LDA": 135, "HSE06": 141}, "sound_speed_along_c_km_per_s": {"r²SCAN+rVV10": 11.13, "r²SCAN": 11.08, "PBEsol": 10.96, "LDA": 11.14, "HSE06": 11.22}, "gap_eV": {"r²SCAN+rVV10": 4.6, "r²SCAN": 4.58, "PBEsol": 3.99, "LDA": 4.08, "HSE06": 5.32}, "lattice_constants_A": {"r²SCAN+rVV10": [2.983, 4.76], "r²SCAN": [2.986, 4.766], "PBEsol": [2.989, 4.761], "LDA": [2.965, 4.726], "HSE06": [2.981, 4.748]}, "what_explains_them_in_r²SCAN+rVV10": {"c_over_a": 1.596, "mean_u": 0.3819, "least_and_most_buckling_of_a_column_A": [0.47, 0.8], "volume_per_cation_site_A3": 18.34, "density_g_per_cm3": 3.346, "by_element": {"Al": {"coordination": 4.0, "bond_A": 1.871, "bader_charge_e": 2.5, "born_charge_11_33_e": [2.55, 2.75], "shift_against_N_pm_per_MV_per_cm": 0.23, "shift_against_N_pm_per_percent_of_strain": 1.11}, "B": {"coordination": 3.8, "bond_A": 1.632, "bader_charge_e": 2.2, "born_charge_11_33_e": [2.27, 2.28], "shift_against_N_pm_per_MV_per_cm": 0.21, "shift_against_N_pm_per_percent_of_strain": -0.41}, "N": {"coordination": 3.5, "bond_A": 1.772, "bader_charge_e": -2.43, "born_charge_11_33_e": [-2.48, -2.64]}}, "largest_shear_stress_that_the_held_shape_leaves_GPa": 2.0, "effective_polar_frequency_11_33_per_cm": [667, 612], "ions'_part_of_the_permittivity_33": {"linear": 5.97, "between fields of ±1 MV/cm": 5.97}, "with_the_ions_clamped": {"e33_C_per_m2": -0.48, "C33_GPa": 537}, "ions'_part_of_e33_C_per_m2": {"linear": 1.83, "between strains of ±0.5%": 1.82}}}}, "changes": {"from": "AlN with B on 25% of the cation sites, stress-free", "the wurtzite phase's static permittivity along c": {"r²SCAN+rVV10": -1.26, "r²SCAN": -0.95, "PBEsol": -1.59, "LDA": -2.4, "HSE06": -0.66, "methods_agree_on_the_sign": "yes"}, "the wurtzite phase's e33, in C/m²": {"r²SCAN+rVV10": 0.3, "r²SCAN": 0.27, "PBEsol": 0.42, "LDA": 0.51, "HSE06": 0.33, "methods_agree_on_the_sign": "yes"}, "the wurtzite phase's d33 with its plane clamped, in pm/V": {"r²SCAN+rVV10": 0.83, "r²SCAN": 0.77, "PBEsol": 1.19, "LDA": 1.32, "HSE06": 0.93, "methods_agree_on_the_sign": "yes"}, "the wurtzite phase's thickness coupling kt², in %": {"r²SCAN+rVV10": 2.2, "r²SCAN": 1.8, "PBEsol": 3.4, "LDA": 4.1, "HSE06": 2.5, "methods_agree_on_the_sign": "yes"}, "the wurtzite phase's C33, in GPa": {"r²SCAN+rVV10": -11, "r²SCAN": -12, "PBEsol": -8, "LDA": -6, "HSE06": -12, "methods_agree_on_the_sign": "yes"}}, "r²SCAN+rVV10_structure_of_the_wurtzite_phase": {"cell_A": [[8.948, 0.0, 0.0], [0.0, 10.332, 0.0], [0.0, 0.0, 9.52]], "fractional_positions": {"Al": "0.9940 0.0032 0.0047; 0.1742 0.2448 0.0000; 0.9895 0.1632 0.2556; 0.1686 0.4068 0.2511; 0.9975 0.0035 0.4956; 0.9936 0.1690 0.7441; 0.1713 0.4146 0.7503; 0.0025 0.5010 0.0015; 0.1770 0.7468 0.9996; 0.9942 0.6685 0.2524; 0.1689 0.9147 0.2424; 0.9957 0.4940 0.5025; 0.1700 0.7500 0.5032; 0.9952 0.6693 0.7510; 0.1711 0.9205 0.7580; 0.3426 0.1602 0.2430; 0.5135 0.4142 0.2238; 0.3362 0.0063 0.4939; 0.5040 0.2502 0.4941; 0.3413 0.1650 0.7533; 0.5033 0.4104 0.7623; 0.5032 0.7448 0.0105; 0.3418 0.6633 0.2455; 0.3435 0.4925 0.4967; 0.5059 0.7513 0.4879; 0.3408 0.6605 0.7545; 0.5017 0.9235 0.7470; 0.6526 0.0074 0.0056; 0.8109 0.2538 0.9998; 0.8214 0.4178 0.2523; 0.8217 0.2473 0.4999; 0.8181 0.4171 0.7488; 0.8277 0.7575 0.0111; 0.8256 0.7517 0.4882; 0.6663 0.6633 0.7441; 0.8233 0.9250 0.7419", "B": "0.1686 0.2512 0.5030; 0.3468 0.9957 0.0099; 0.4969 0.2414 0.9999; 0.3363 0.4825 0.0072; 0.5169 0.9202 0.2560; 0.6640 0.1552 0.2512; 0.6624 0.0074 0.4850; 0.6565 0.1697 0.7439; 0.6971 0.5268 0.0172; 0.6673 0.6772 0.2568; 0.8151 0.9223 0.2615; 0.6632 0.4974 0.4921", "N": "0.9729 0.9880 0.2027; 0.1641 0.2370 0.1903; 0.0119 0.1806 0.4522; 0.1679 0.3984 0.4487; 0.0001 0.9986 0.6913; 0.1693 0.2479 0.6771; 0.9922 0.1752 0.9414; 0.1814 0.4194 0.9482; 0.9971 0.4949 0.1968; 0.1683 0.7448 0.1918; 0.0004 0.6653 0.4460; 0.1679 0.9178 0.4371; 0.9953 0.4955 0.6995; 0.1707 0.7493 0.7009; 0.9972 0.6734 0.9478; 0.1865 0.9292 0.9587; 0.3599 0.9856 0.1842; 0.5224 0.2337 0.1778; 0.3186 0.1800 0.4419; 0.5232 0.4213 0.4290; 0.3336 0.0010 0.6858; 0.5167 0.2425 0.6900; 0.3501 0.1508 0.9564; 0.4741 0.3932 0.9581; 0.3349 0.4921 0.1758; 0.5225 0.7613 0.2084; 0.3348 0.6626 0.4391; 0.5166 0.9286 0.4258; 0.3398 0.4945 0.6891; 0.5027 0.7544 0.6867; 0.3428 0.6403 0.9529; 0.4833 0.9174 0.9456; 0.6663 0.9992 0.2034; 0.8074 0.2391 0.1990; 0.6621 0.1496 0.4210; 0.8114 0.4225 0.4476; 0.6618 0.0205 0.6698; 0.8076 0.2422 0.6984; 0.6420 0.1735 0.9238; 0.8090 0.4324 0.9516; 0.6737 0.5302 0.1747; 0.8132 0.7642 0.2113; 0.6664 0.6489 0.4242; 0.8112 0.9299 0.4310; 0.6590 0.5010 0.6664; 0.8287 0.7547 0.6843; 0.6702 0.6523 0.9436; 0.8215 0.9222 0.9378"}}, "run_times": ["one phase's search with PET-MAD, and its r²SCAN+rVV10 relaxations in our DFT code, 2 runs (96 atoms): 165 to 324 s each on 8 vCPUs (AMD EPYC).", "r²SCAN+rVV10 relaxations and responses to fields and strains, for 1 phase, in our DFT code (96 atoms): 711 s on 16 vCPUs (AMD EPYC).", "the phases relaxed again in r²SCAN, in our DFT code, with steps from PET-MAD (96 atoms): 48 s on 8 vCPUs (AMD EPYC).", "r²SCAN relaxations and responses to fields and strains, for 1 phase, in our DFT code (96 atoms): 517 s on 16 vCPUs (AMD EPYC).", "the phases relaxed again in PBEsol, in our DFT code, with steps from PET-MAD (96 atoms): 50 s on 8 vCPUs (AMD EPYC).", "PBEsol relaxations and responses to fields and strains, for 1 phase, in our DFT code (96 atoms): 495 s on 16 vCPUs (AMD EPYC).", "the phases relaxed again in LDA, in our DFT code, with steps from PET-MAD (96 atoms): 48 s on 8 vCPUs (AMD EPYC).", "LDA relaxations and responses to fields and strains, for 1 phase, in our DFT code (96 atoms): 298 s on 16 vCPUs (AMD EPYC).", "HSE06 relaxations and responses to fields and strains, for 1 phase, in our DFT code (96 atoms): 126 s on one H200."]}